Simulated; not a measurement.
{"formula": "Sr2Rh3Ga5", "space_group": "Ibam", "property": "plasma frequency and Fermi velocity", "method": {"name": "r²SCAN", "program": "The DFT code and BoltzTraP2 26.3.1", "known_error": "In our tests on 28 metals, its plasma frequencies missed the measured ones by 13% in the median and were mostly too high, most of all in the magnets Fe and FeSn, at 1.7 and 2.6 times the measured."}, "notes": ["BoltzTraP2 interpolated the bands from 1976 irreducible k-points. The sums over the Fermi surface are at 300 K, without spin–orbit coupling. The plasma frequency is Drude's, unscreened. All electrons are taken to have one mean free path λ, which isn't calculated. Correlations that make electrons heavier are left out."], "values": {"plasma_frequency_eV": 2.88, "rms_fermi_velocity_1e5_m_per_s": 3.48, "resistivity_times_mean_free_path_1e-16_ohm_m2": 22.1, "lowest_plasma_frequency_eV": 2.7, "highest_plasma_frequency_eV": 3.01, "resistivity_times_mean_free_path_along_best_axis_1e-16_ohm_m2": 20.1, "resistivity_times_mean_free_path_along_worst_axis_1e-16_ohm_m2": 26.9}, "structure": {"cell": {"a": 10.327, "b": 12.528, "c": 5.923}, "sites": [["Sr", "8j", 0.2305, 0.3627, 0], ["Rh", "4a", 0, 0, 0.25], ["Rh", "8j", 0.098, 0.6386, 0], ["Ga", "4b", 0.5, 0, 0.25], ["Ga", "8g", 0, 0.2151, 0.25], ["Ga", "8j", 0.1616, 0.096, 0]], "relaxed_in": "r²SCAN", "starting_structure": "a calculated one from the Alexandria database"}, "ground_state": {"method": "r²SCAN", "program": "dft", "energy_above_hull_meV_per_atom": 58, "magnetic_order": "none"}, "notes_on_the_results": {"notes": ["The plasma frequency is 3.01 eV along b, 2.94 along c and 2.70 along a, with a root mean square of 2.88. On their own k-mesh, these sums have 0.50 states per eV and atom at the Fermi level.", "The resistivity times λ is 20.1 × 10⁻¹⁶ Ω m² along c, 20.3 along b and 26.9 along a, with a harmonic mean of 22.1."]}, "run_times": {"this_property": ["r²SCAN single point with band energies, 10 runs (20 atoms, 144 k-points): from 30 s (bands at 51 k-points) to 2.3 min (bands at 988 k-points) on 16 vCPUs, summing to 14 min.", "BoltzTraP2, band interpolation and Boltzmann transport, 5 runs (20 atoms, 8 bands): from 4 s (51 irreducible k-points) to 27 s (1,976 irreducible k-points) on 4 vCPUs (Intel Xeon), summing to 47 s.", "Together these used 3.8 vCPU-hours."]}}